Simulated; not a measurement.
{"formula": "AgCuSbO4", "space_group": "Imma", "property": "magnetic ground state among collinear orders", "method": {"name": "r²SCAN", "program": "dft", "known_error": "On insulators without a U in our tests, it told rightly whether a magnet has a net moment or is an antiferromagnet in 124 of 135, missed measured ordered moments by 0.4 μB on average, and gave an order to 9 of 22 that really have none. Its competing phases and elements may have used any of our builds. Put on one zero, their energies agreed within 0.13 meV per atom in nine of ten, but about one magnetic run in fifty ended in another state."}, "notes": ["The moments are spins alone, and a site's is that within a sphere whose radius is about 0.4 of its atom's shortest bond.", "A label such as O1 counts that element's sites, in the structure's order.", "The values with spin–orbit coupling rest on a further run, with no atom moved and the spins started along c. All the others leave it out.", "r²SCAN binds monovalent Cu in oxides too weakly against divalent Cu and the metal, by about 0.1 eV for each Cu atom in our test against measurement. So it makes Cu₂O unstable against CuO and Cu, though the real one is stable."], "caution": "Some of these results are doubtful; see the notes after them.", "values": {"magnetic_order": "ferromagnetic", "kind_of_order_is_decided_in_this_method": false, "net_moment_μB_per_formula_unit": 1.0, "magnetisation_T": 0.13, "site_moments_μB": {"Cu": 0.64, "O1": 0.16}, "with_spin_orbit": {"sizes_of_spin_moments_μB": {"Cu": 0.64, "O": {"from": 0.01, "to": 0.16}}, "net_spin_moment_μB_per_formula_unit": 1.0}, "without_it_on_the_same_k_points": {"sizes_of_spin_moments_μB": {"Cu": 0.64, "O": {"from": 0.01, "to": 0.16}}, "net_spin_moment_μB_per_formula_unit": 1.0}, "list_of_orders": [{"order": "spins opposed in none of the Cu–Cu pairs at 2.83 Å, half at 5.99 Å and all at 6.17 Å", "energy_meV_per_magnetic_atom": -0.1}, {"order": "parallel spins", "energy_meV_per_magnetic_atom": 0}, {"order": "spins opposed in none of the Cu–Cu pairs at 2.83 Å, all at 5.99 Å and none at 6.17 Å", "energy_meV_per_magnetic_atom": 0.9}, {"order": "spins opposed in half of the Cu–Cu pairs at 2.83 Å, half at 5.99 Å and all at 6.17 Å", "energy_meV_per_magnetic_atom": 6.2}, {"order": "spins opposed in all of the Cu–Cu pairs at 2.83 Å, all at 5.99 Å and none at 6.17 Å", "energy_meV_per_magnetic_atom": 15.7}]}, "structure": {"cell": {"a": 5.669, "b": 6.165, "c": 10.262}, "sites": [["Ag", "4e", 0, 0.25, 0.6768], ["Cu", "4c", 0.25, 0.25, 0.25], ["Sb", "4a", 0, 0, 0], ["O", "8h", 0, 0.0438, 0.1942], ["O", "8i", 0.2293, 0.25, 0.9907]], "relaxed_in": "r²SCAN", "starting_structure": "a calculated one from the Alexandria database"}, "ground_state": {"method": "r²SCAN", "program": "dft", "energy_above_hull_meV_per_atom": 59}, "notes_on_the_results": {"notes": ["By their coarse meshes of k-points, the list's energies can be several meV off.", "In a separate calculation of its elastic constants at 0 K, a strain lowered the structure's energy, so it came out mechanically unstable. These values are for it undistorted.", "The magnetic order is undecided, since the lowest states are too close to rank with confidence. One of them has opposed spins and no net moment, and the values are for another.", "No state is clearly lower than this one, of those found from nine collinear starts. The list's distances and energies, per Cu, are from rougher runs with fewer k-points, on the structure relaxed from parallel spins. With the full k-points, and relaxed only where that promised a gain, the best other state lies 0.1 meV per Cu lower. That is so slight that parallel spins are shown by convention. The gap depends on the order: in r²SCAN and on the same k-points, another state, with opposed spins and no net moment, has a gap that is 0.07 eV wider. The list leaves out further states, from +6.8 up.", "Without a U, the gap in r²SCAN of a compound with moments on an open d shell can be several times too narrow."]}}